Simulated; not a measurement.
{"formula": "Mg5Si2O8F2", "space_group": "P2_1/c", "property": "orbital make-up of the electronic states", "method": {"name": "r²SCAN, with Löwdin's projections of the states", "program": "our DFT code", "known_error": "In our tests on 61 crystals, our DFT code and VASP agreed within 0.05 eV on a centre and 1 point on a share nine times in ten, but another choice of orbitals often changes a share by 10 to 60% of itself, and typically moves a centre by 0.1 eV, or by 0.3 for an early metal's d and 0.7 for a metal's p."}, "notes": ["Our DFT code projects the states on free atoms' orbitals, made orthogonal by Löwdin's method, and our own script averages over energy, so counts and shares are approximate.", "A shell's centre is the mean energy of the middle 80% of its filled states, over all its element's atoms, and its marks are the means around their 10% and 90% points. Its count includes its share of the bonds, so a formally empty shell has one too.", "What a shell has below the lowest energy that is counted, as in the 2s bands of N, O and F, is left out, so its count can be short.", "Energies are from the valence-band top, and states are counted down to −12 eV. A shell may have gaps between its marks, so its centre is a mean and needn't be a level. Weight in a distant band can pull a mark far out, and the centre too.", "The shares of the highest filled and the lowest empty state are means over any states that are degenerate with them. Those within 0.3 eV can differ, since a flatter band nearby can outweigh that state.", "The remaining notes are on the crystal's structure and ground state.", "The gap in r²SCAN is typically 20 to 30% too narrow, by our tests."], "caution": "Some of these results are doubtful; see the notes after them.", "values": {"filled_shells": {"Si 3p": {"electrons_per_atom": 0.9, "centre_eV": -3.7, "lower_mark_eV": -4.8, "upper_mark_eV": -2.3}, "O 2p": {"electrons_per_atom": 5.3, "centre_eV": -2.1, "lower_mark_eV": -4.7, "upper_mark_eV": -0.5}, "F 2p": {"electrons_per_atom": 5.8, "centre_eV": -3.34, "lower_mark_eV": -4.5, "upper_mark_eV": -2.0}}, "shares_within_0.3_eV_of_the_valence_band_top_percent": {"O 2p": 97, "F 2p": 1, "the rest": 1}, "shares_within_0.3_eV_of_the_conduction_band_bottom_percent": {"O 2p": 3, "Si 3p": 2, "the rest": 96}, "shares_of_the_highest_filled_state_percent": {"O 2p": 98, "F 2p": 1, "the rest": 1}, "shares_of_the_lowest_empty_state_percent": {"Si 3p": 1, "O 2p": 1, "the rest": 98}}, "structure": {"cell": {"a": 7.784, "b": 4.726, "c": 10.232, "beta": 109.22}, "sites": [["Mg", "2a", 0, 0, 0], ["Mg", "4e", 0.1983, 0.0077, 0.3282], ["Mg", "4e", 0.4202, 0.0077, 0.1128], ["Si", "4e", 0.2041, 0.5768, 0.1443], ["O", "4e", 0.026, 0.725, 0.1678], ["O", "4e", 0.2066, 0.2353, 0.1453], ["O", "4e", 0.2079, 0.7218, 0.9991], ["O", "4e", 0.3762, 0.731, 0.2604], ["F", "4e", 0.3944, 0.2235, 0.9399]], "relaxed_in": "r²SCAN", "starting_structure": "a measured one from the Crystallography Open Database"}, "ground_state": {"method": "r²SCAN", "program": "our DFT code", "energy_above_hull_meV_per_atom": 0, "magnetic_order": "none"}, "notes_on_the_results": {"notes": ["The rest of the states lies in shells that aren't named, such as most elements' outer s, or in no orbital, as between the atoms. At the conduction-band bottom it is so large that the named shells are a poor description. Most metals' empty p shells aren't projected on, so their neighbours' counts and shares take in part of that weight."]}, "run_times": {"this_property": ["Our DFT code, r²SCAN single point with density of states (34 atoms, 72 k-points, 576-point k-mesh for the density of states): 49 s on 16 vCPUs (AMD EPYC)."]}}